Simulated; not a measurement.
{"formula": "Tl3AsSe3", "space_group": "R3m", "property": "the gap in a hybrid made for molecules, with unscreened exchange at long range", "method": {"name": "a long-range corrected hybrid, starting from the crystal as relaxed in r²SCAN+rVV10", "program": "dft", "settings": {"hybrid": "LC-wPBE"}, "run_in": "LC-ωPBE", "as_run": ["The DFT code calculated the crystal as relaxed in r²SCAN+rVV10, with no atom moved, in LC-ωPBE, which has no exact exchange at short range and 100% at long range, on PBE."], "in_general": "CAM-B3LYP (Yanai et al., 2004) and LC-ωPBE (Vydrov and Scuseria, 2006) lack a crystal's screening. Spin–orbit coupling and zero-point motion are left out. Allowing for those, in our tests CAM-B3LYP's gaps were 1 to 3 eV too wide in semiconductors and main-group oxides, and LC-ωPBE's 4 to 5, reaching 5 and 7 with partly filled d shells. CAM-B3LYP was within about 1 eV in alkali halides and alkaline-earth fluorides. The DFT code gives the levels and the moments. Our own scripts find the band edges, taking levels between the k-mesh's points from a like hybrid of shorter range.", "caveats": ["Spin–orbit coupling, which is left out, may narrow this gap. In our tests on 202 insulators with thallium, pooled over methods from PBE and r²SCAN to hybrids and G₀W₀, it took 0.15 eV off the gap in the median, and up to 1.0."]}, "notes": ["The DFT code calculated the crystal as relaxed in r²SCAN+rVV10, with no atom moved, in LC-ωPBE, which has no exact exchange at short range and 100% at long range, on PBE."], "values": {"band_gap_by_LC-ωPBE_in_eV": 4.93}, "structure": {"cell": {"a": 9.901, "c": 7.114}, "sites": [["Tl", "9b", 0.1288, 0.8712, 0], ["As", "3a", 0, 0, 0.5906], ["Se", "9b", 0.1257, 0.8743, 0.4428]], "relaxed_in": "r²SCAN+rVV10", "starting_structure": "a calculated one from the Materials Project"}, "notes_on_the_results": {"notes": ["Band gap (LC-ωPBE): 4.93 eV, direct, at the zone-boundary point k = (0, 1, 0.5). Spin–orbit coupling, which is left out, may narrow this gap. In our tests on 202 insulators with thallium, pooled over methods from PBE and r²SCAN to hybrids and G₀W₀, it took 0.15 eV off the gap in the median, and up to 1.0. r²SCAN+rVV10's own gap is 0.74 eV, and direct. Here k is in the reciprocal axes of the conventional cell."]}, "run_times": {"this_calculation": ["LC-ωPBE single point (7 atoms, 100 k-points): 9.0 min on 16 vCPUs (AMD EPYC).", "The DFT code, double-range-separated hybrid single point with band energies (7 atoms, 100 k-points, bands at 2 k-points): 7.2 min on 16 vCPUs (AMD EPYC).", "Together these used 4.3 vCPU-hours."]}}